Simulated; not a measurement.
{"formula": "CmHBr2", "space_group": "P6_3/mmc", "property": "refractive index and optical absorption", "method": {"name": "r²SCAN+rVV10 by independent particles, moved to HSE06's gap, without excitons, local fields, phonons or spin–orbit coupling", "program": "dft", "known_error": "We have no test on magnets, and in our tests on 54 other crystals with direct gaps over 1.2 eV, it missed the refractive index measured below the gap by 3% on average."}, "notes": ["In a magnet one shift for all transitions is crude, and those within an ion's own shell, which colour many such crystals, are missing. Local fields would lower the index and the absorption most for light polarised perpendicular to its layers. In our tests on four layered semiconductors, that index less the one within the layers was 0.2 to 0.6 too high, so a large birefringence may be half the real one, and a small one many times too small or of the wrong sign. If p, d or f levels of Cm form a band edge, spin–orbit coupling mixes them, which can brighten a weak or forbidden transition, though not one that parity forbids, and can shrink the spread between polarisations. r²SCAN+rVV10 misplaces the f levels of Cm, so the transitions from or to them are unreliable.", "Spin–orbit coupling, which is left out, narrows the band gap by an estimated 0.37 eV, and may move the onsets by as much.", "The onsets share the error of HSE06's gap. We have no test on such magnets, and in our tests on four magnetic dioxides of actinides HSE06 missed the measured gap by 0.3 eV on average.", "The remaining notes are on the crystal's structure and ground state.", "Nearly all the compounds of Cm from which the hull is built are copies of like elements' compounds, so a missing competing phase is likelier than usual.", "The gap of a halide in r²SCAN+rVV10 is typically 25 to 35% too narrow, by our tests.", "With spin–orbit coupling a gap in r²SCAN+rVV10 is usually too narrow, so it needn't be nearer the real one than the gap without.", "r²SCAN+rVV10 can choose the wrong magnetic order, or give one to a crystal that really has none."], "caution": "Some of these results are doubtful; see the notes after them.", "structure": {"cell": {"a": 3.907, "c": 14.011}, "sites": [["Cm", "2b", 0, 0, 0.25], ["H", "2c", "1/3", "2/3", 0.25], ["Br", "4f", "1/3", "2/3", 0.6116]], "relaxed_in": "r²SCAN+rVV10", "starting_structure": "a calculated one, made by putting other elements into a structure from the Materials Project or the Crystallography Open Database, with its cell estimated from like compounds, by learned potentials and a fit to DFT's volumes"}, "values": {"refractive_index_at_long_wavelengths": 2.08, "electronic_permittivity": 4.34, "refractive_index_at_589_nm": 2.14, "refractive_index_at_589_nm_by_polarisation": {"across c": 2.17, "along c": 2.08}, "birefringence_at_long_wavelengths": 0.076, "birefringence_at_589_nm": 0.087, "abbe_number": 28, "onset_of_direct_absorption_at_1_per_μm_eV": 4.53, "onset_above_band_gap_eV": 0.08, "onset_of_direct_absorption_at_10_per_μm_eV": 4.71, "direct_absorption_at_589_nm_per_μm": 0, "efficiency_of_an_ideal_solar_cell_0.5_μm_thick_by_direct_absorption_percent": 0.0}, "ground_state": {"method": "r²SCAN+rVV10", "program": "dft", "energy_above_hull_meV_per_atom": 0, "magnetic_order": "antiferromagnetic"}, "notes_on_the_results": {"notes": ["Every transition is moved up by 1.19 eV, which makes the least direct gap 4.45 eV, as in HSE06. That is also its band gap.", "The transition across r²SCAN+rVV10's least direct gap is forbidden or nearly so: its Kane energy 2|p|²/m is under 0.01 eV. The first transition at that point whose mean Kane energy is 1 eV or more lies 1.13 eV higher.", "Some polarisation reaches 1 per μm at 4.48 eV, and at 4.61 eV all of them do, a spread of 0.13 eV. By axis, it is first reached at 4.51 eV across c and 4.61 eV along c.", "Up to 11 eV, the mean ε₂, smoothed by 0.1 eV, has peaks of 4.3 at 5.9 eV and 7.5 at 8.0 eV.", "The order of its spins splits polarisations that the given structure makes alike, so the spread of the onsets is unsure, and the birefringence may owe something to that order."]}, "run_times": {"this_property": ["HSE06 single point with band energies (16 atoms, 18 k-points, bands at 6 k-points, spin-polarised): 2.0 min on 16 vCPUs (AMD EPYC).", "r²SCAN+rVV10 single point with independent-particle optics, 2 runs (16 atoms, 150 k-points, spin-polarised): 19 s (1 k-point for the optics, 80 empty bands) and 5.6 min (117 empty bands, k·p interpolation between the k-points) on 16 vCPUs (AMD EPYC).", "Together these used 2.1 vCPU-hours."]}}